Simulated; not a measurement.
{"film": "amorphous In–Ga–Zn oxide (In:Ga:Zn = 10:1:1)", "defect": "one added F", "series": "Added F atoms in amorphous In–Ga–Zn oxide (In:Ga:Zn = 10:1:1), from site to site", "method": "Plane-wave PAW DFT in our DFT code, at the one k-point (¼, ¼, ¼) and at the film's own fixed lattice. r²SCAN found the structures, with the middle of a smooth cutoff at 330 eV in the searches and then at 540 eV. HSE06, DD-PBE0 and HISS are single points at those structures, at 510 eV. DD-PBE0 has 1/ε∞ = 0.25 of exact exchange, by the film's calculated ε∞, and HISS is a double range-separated hybrid. An even number of electrons was relaxed without spin, and then tested for a lower magnetic state in r²SCAN, but not in the hybrids. \"HSE06, relaxed\" is no single point, but has each structure converged again in HSE06. At each charge DFT relaxed starting structures about the site. Where a first round of those gave a form of the wanted sort, with an even number of electrons, a learned potential proposed more. The lowest form of that sort was taken, which needn't be the lowest in the cell. Where hops were searched, it then settled, step by step, into any lower minimum that it reaches with its charge kept, either over less than 0.2 eV or, if that minimum is no hop away, by a way no higher than its lowest hop. The film wasn't annealed about it. Only the ion F⁻ was searched, between the film's atoms or in the place of an O that it pushes out. The first starts lay within about 3.5 Å of the chosen O, and were followed wherever they relaxed to. A formation energy has the Fermi level at the same method's conduction edge, counts F from ½F₂ at rest, and has Kumagai and Oba's correction for a charge's images. The edges are from a 2×2×2 mesh through Γ. Electrons that spread over more than a quarter of the atoms are the band's, and give no value. Atoms' charges and spins, lengths and harmonic wavenumbers are r²SCAN's, the last with all but the defect's own atoms held. A free energy adds the ideal gases, those atoms' modes and an O₂'s spin states, less the chosen O's three modes for each O of the film that those atoms include or replace, and no other change in the film's vibrations or edges. To see whether the glass itself had relaxed, each of r²SCAN's forms was undone and relaxed, which can miss a gain. A form one hop away wasn't, and may include one. It's the end of a hop that was recorded, and others may end lower. In, Ga and Zn count as bonded to O, F or N within 2.65, 2.35 and 2.5 Å, and to Cl within 0.35 more. Two anions are bonded within 2.1 Å, or 2.3 with Cl. A metal's count of O leaves out an added O₂. Its bond to O is broken or made if it passes that length by 0.15 Å on both sides. Coordinates are in Å from the middle of the defect's anions, or from the O that has most of a lone hole, as are a form's distances to the chosen site and to other forms. The film's change leaves out any atom that is added or taken out, with its bonds.", "film's_making": "The film is modelled by 7 cubic, periodic and stoichiometric cells of 177 atoms, with no surface and no hydrogen of their own. A learned potential cooled each from a melt, at 30 K/ps from 1,900 to 700 K, at no pressure. Most compositions were cooled more slowly, but those like this one then tend to crystallise. 1 more of this film's cells was dropped for beginning to crystallise. r²SCAN relaxed the cells to zero pressure, though a cube keeps a shear stress of about 1 GPa, and aged them: it put a vacancy (neutral, and +2) or a proton at each O, or a hydride beside each metal atom, relaxed, undid that and relaxed again, and kept any form that was over 0.04 eV lower with no O–O or metal–metal bond. A wider search can still find lower ones. A sputtered or ALD film isn't made so, and its structure may differ.", "known_errors": "At 30 sites of ten such defects in three compositions, r²SCAN's search was repeated with up to twice the starts and other random shakes. Of their 55 forms, 51 kept their energy within 0.05 eV. The other four differed by 0.3 to 0.5 eV (20 to 35% of r²SCAN's mean gap), two each way, so a search can miss a lower form. In cells four times as large, relaxed again in r²SCAN at the lower cutoff and with no new search, 55 formation energies moved by 0.13 eV, and 39 levels by 0.12 (root mean squares; both about 9% of that gap). Those of charged added O, of two holes and of two trapped electrons moved by up to 0.5. At the same structures, 16 r²SCAN levels differed in VASP by 0.04 eV, and 47 formation energies by 0.08 (root mean squares; 3 and 6% of that gap).", "lab_check": "No energy or level of this defect in an amorphous film was compared with a measurement, so those and their trends with composition are unchecked. In crystals, the enthalpies of making ZnF₂ and GaF₃ from their metals' oxides and F₂, with O₂ given off, were compared with measured ones, at 298 K and with r²SCAN's harmonic modes. HSE06's were 2.5% off (0.05 eV for each F; a root mean square), within our bar of 0.2 eV, r²SCAN's and DD-PBE0's 3%, and HISS's 6%. HSE06's gap of amorphous InGaZnO₄ is 21% under measured ones, and DD-PBE0's and HISS's are 8 to 9% over.", "cell": {"atoms": "In60 Ga6 Zn6 O105", "side_Å": 13.31, "film's_density_g/cm³": 6.57}, "site": "cell 2, site 94, an O that was chosen at random, apart from its cell's others", "cell's_gap_eV": {"r²SCAN": 1.1, "HSE06": 2.11, "DD-PBE0": 2.8, "HISS": 3.0, "HSE06, relaxed": 2.17}, "calculated_static_permittivity_in_the_correction": 14.6, "charges": [{"charge": "−1", "starting_structures": "54", "it_is": "a fluoride ion", "its_anions": [{"atom": "F", "its_metals_(and_how_many_O_each_has)": "In at 2.16 Å (4 O), In at 2.23 Å (5 O), In at 2.34 Å (5 O)", "Bader_charge_e": -0.8}], "from_the_chosen_site_Å": 4.16, "film's_change": {"furthest_move": "O by 2.86 Å", "move_over_0.5_Å": "3 O", "bonds_broken": "3 In–O", "bonds_made": "5 In–O"}, "atoms_within_3.5_Å_xyz": "F 0.00 0.00 0.00; In -2.11 0.02 -0.46; In -0.05 1.78 1.34; In 0.64 -2.22 -0.33; O -1.55 -2.06 0.00; O 1.60 0.76 -2.02; O 2.07 1.56 1.06; O -2.29 1.22 1.20; O 1.75 -1.77 1.48; O -1.60 0.76 -2.38; O -0.60 2.91 -0.34; O -0.10 0.43 3.07; In 0.08 2.18 -2.27; O 0.12 -2.17 -2.43", "its_own_atoms'_wavenumbers_cm⁻¹": [368, 311, 215], "formation_energy_eV": {"r²SCAN": -3.05, "HSE06": -2.91, "DD-PBE0": -3.23, "HISS": -3.57, "HSE06, relaxed": -2.93}, "of_which_the_images'_correction_in_r²SCAN_eV": 0.07, "to_add_for_a_free_energy_eV": {"against": "1 bar of F₂", "100 °C": 0.33}}], "note_on_the_runs": "A run of rough relaxations has up to four, with the time of all and the steps of the longest.", "run_times": ["rough r²SCAN relaxations of a search, in our DFT code, 16 runs (177 to 178 atoms): 128 to 2,127 s each on 4 vCPUs (AMD EPYC, Intel Xeon).", "relaxations with a learned potential, and not DFT (178 atoms): 8 s on one shared H100.", "r²SCAN relaxation and single point, in our DFT code, 2 runs (177 to 178 atoms): 323 to 569 s each on 8 vCPUs (Intel Xeon).", "single points in HSE06, DD-PBE0, HISS, with the search for lower states, in our DFT code (178 atoms): 63 s on one H100.", "HSE06 relaxation and single point, in our DFT code (178 atoms): 37 s on one H100.", "r²SCAN force constants by finite differences, in our DFT code, 2 runs (177 to 178 atoms): 251 to 368 s each on 8 vCPUs (AMD EPYC).", "the molecule F₂ in each method, with its modes, in our DFT code (2 atoms): 194 s on 8 vCPUs (AMD EPYC 9755).", "rough r²SCAN relaxations of a search, in our DFT code (177 atoms): 32 s on 8 vCPUs (AMD EPYC).", "single points in HSE06, DD-PBE0, HISS, with the search for lower states, in our DFT code (177 atoms): 40 s on one H200.", "HSE06 relaxation and single point, in our DFT code (177 atoms): 27 s on one H200.", "single points in r²SCAN, HSE06, DD-PBE0, HISS, with the search for lower states, in our DFT code (177 atoms): 156 s on one H200.", "single points in HSE06, with the search for lower states, in our DFT code (177 atoms): 43 s on one H200."]}